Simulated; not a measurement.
{"formula": "RbLaZnS3", "space_group": "Cmcm", "property": "Bader charges", "method": {"name": "r²SCAN+rVV10, with Bader's analysis of the density", "program": "our DFT code", "known_error": "In our tests on over 100 crystals, our DFT code's and VASP's mean charges of an element differed by 0.01 e in the median, and by about 0.3 e at most, in perchlorates, where our DFT code's match a calculation with all the electrons."}, "notes": ["A Bader charge is not an oxidation state: in a salt it's usually smaller, and in an alloy it also counts how the atoms share the space.", "Our own script averages the atoms' charges, and gives any maximum of the density on a bond between two like atoms of a non-metal or metalloid to those atoms.", "The remaining notes are on the crystal's structure and ground state.", "The gap in r²SCAN+rVV10 is typically 20 to 30% too narrow, by our tests."], "structure": {"cell": {"a": 4.162, "b": 14.308, "c": 11.105}, "sites": [["Rb", "4c", 0, 0.2588, 0.25], ["La", "4a", 0, 0, 0], ["Zn", "4c", 0, 0.5401, 0.25], ["S", "4c", 0, 0.9438, 0.25], ["S", "8f", 0, 0.3746, 0.5748]], "relaxed_in": "r²SCAN+rVV10", "starting_structure": "a calculated one from the Alexandria database"}, "values": {"mean_charges_e": {"Rb": 0.83, "La": 1.92, "Zn": 0.84, "S": -1.2}, "mean_basin_volumes_Å3": {"Rb": 28.3, "La": 20.8, "Zn": 13.6, "S": 34.2}}, "ground_state": {"method": "r²SCAN+rVV10", "program": "our DFT code", "energy_above_hull_meV_per_atom": 29, "magnetic_order": "none"}, "run_times": {"this_property": ["Our DFT code, r²SCAN+rVV10 single point with Bader charges (12 atoms, 108 k-points): 64 s on 4 vCPUs (Intel Xeon)."]}}